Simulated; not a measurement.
{"formula": "Ti3Ge", "space_group": "I-4", "property": "core-level shift in X-ray photoemission", "of": {"line": "Ge 3d", "reference": "germanium, in space group 227"}, "method": {"name": "r²SCAN without spin–orbit coupling, with a core electron lifted to the Fermi level on one atom in a supercell of 48 atoms, and the valence electrons relaxed (ΔSCF). Our own script subtracts the reference crystal's result", "program": "VASP 6.6.1, with our DFT code and pydefect 0.10.1 for a charged supercell's images", "known_error": "Our only tests on magnets were ten lines of Fe, Co, Ni, NiO, Co₃Sn₂S₂, CuBi₂O₄ and VN (to which r²SCAN gives moments), of which divalent Cu's lay 1.5 eV below the measured one, and the others from 0.7 below to 0.4 above, while in ionic oxides without moments most lines were about 1 eV too high."}, "notes": ["The reference is counted from its valence band's top, so the shift is higher than it would be from its Fermi level, by up to its gap. The reference's hole is corrected for its periodic images, and that is subtracted with it.", "A positive shift is a higher binding energy than the reference's. The initial-state part is from the level's depth in the ground state, and the screening part is positive where the hole is screened less well than in the reference. Satellites, vibrations and surfaces are left out.", "The level's depth is from the crystal's own cell, and the screening part from two runs of the supercell with the same settings, with the hole and without. There the hole's atom is a species of its own, and the others may have softer PAW files.", "The reference was calculated at its measured structure.", "The remaining notes are on the crystal's structure and ground state.", "A real form can lie above another if it is made at high pressure or temperature. DFT can also misrank two forms, as r²SCAN puts rutile above anatase, and hcp Co above bcc."], "caution": "The crystal's structure or ground state is in some doubt; see the notes after the results.", "structure": {"cell": {"a": 10.205, "c": 5.143}, "sites": [["Ti", "8g", 0.0281, 0.1449, 0.2312], ["Ti", "8g", 0.0833, 0.6073, 0.0357], ["Ti", "8g", 0.1843, 0.7172, 0.4933], ["Ge", "8g", 0.037, 0.2081, 0.7262]], "relaxed_in": "r²SCAN", "starting_structure": "a calculated one from the Materials Project"}, "values": {"binding_energy_from_the_fermi_level_eV": 27.86, "binding_energy_shift_eV": -1.5, "initial_state_part_eV": -1.26, "screening_part_eV": -0.23, "counted_from": "the Fermi level", "reference_counted_from": "the valence band's top"}, "ground_state": {"method": "r²SCAN", "program": "our DFT code", "energy_above_hull_meV_per_atom": 16, "magnetic_order": "antiferromagnetic", "kind_of_order_is_decided_in_this_method": false}, "notes_on_the_results": {"notes": ["The spins were started in the crystal's antiferromagnetic order. The reference, germanium, is calculated with no moments allowed, so any shift includes what the moments themselves do.", "The remaining notes are on the crystal's structure and ground state.", "Another structure of this formula, one built by analogy in space group P4_2/n, lies 10 meV per atom below the crystal.", "The magnetic order is undecided, since the lowest states are too close to rank with confidence. DFT often gives a metal weak moments that the real one lacks, so this one's may not be real."]}, "run_times": {"this_property": ["Our DFT code, r²SCAN DFPT permittivity and Born charges with their ground state (2 atoms, 9×9×9 k-mesh, further k-points of its own for the field's response): 6 s on 4 vCPUs (AMD EPYC).", "pydefect, image-charge correction: 3 s on 4 vCPUs (AMD EPYC).", "Its runs, timed or not, include those on its reference."]}}